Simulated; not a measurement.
{"formula": "V5Cr4Au", "space_group": "P4/mmm", "property": "magnetic ground state among collinear orders", "method": {"name": "r²SCAN", "program": "dft", "known_error": "On metals of V to Ni other than oxides and halides in our tests, it told rightly whether a magnet has a net moment or is an antiferromagnet in 82 of 96, made strong magnets' net moments 14% too large on average, and gave moments to 13 of 22 that have no magnetic order. Its competing phases and elements may have used any of our builds. Put on one zero, their energies agreed within 0.13 meV per atom in nine of ten, but about one magnetic run in fifty ended in another state."}, "notes": ["The moments are spins alone, and a site's is that within a sphere whose radius is about 0.4 of its atom's shortest bond.", "A label such as V1 counts that element's sites, in the structure's order.", "The values with spin–orbit coupling rest on a further run, with no atom moved and the spins started along c. All the others leave it out.", "The polarisation is averaged over about 0.1 eV.", "Moments that are too large can reverse the polarisation's sign, as they do in iron.", "r²SCAN puts the magnetic metals Cr, Fe and Co too low in energy beside many of their compounds, so one that has been made can seem unstable, most of all where that element is among its competing phases.", "In our tests r²SCAN made most magnetic metals' net moments too large, a few by over half. A weak moment can be several times too large, and even a large one may not be real."], "caution": "Some of these results are doubtful; see the notes after them.", "structure": {"cell": {"a": 2.995, "c": 14.965}, "sites": [["V", "1a", 0, 0, 0], ["V", "2g", 0, 0, 0.1941], ["V", "2g", 0, 0, 0.3821], ["Cr", "2h", 0.5, 0.5, 0.0974], ["Cr", "2h", 0.5, 0.5, 0.2928], ["Au", "1d", 0.5, 0.5, 0.5]], "relaxed_in": "r²SCAN", "starting_structure": "a calculated one from the Alexandria database"}, "values": {"magnetic_order": "ferrimagnetic", "kind_of_order_is_decided_in_this_method": true, "net_moment_μB_per_formula_unit": 0.18, "magnetisation_T": 0.015, "site_moments_μB": {"V1": 1.14, "V2": 1.12, "V3": 1.46, "Cr1": -1.79, "Cr2": -1.61, "Au": 0.1}, "spin_polarisation_at_fermi_level_percent": 74, "with_spin_orbit": {"sizes_of_spin_moments_μB": {"V": {"from": 1.12, "to": 1.45}, "Cr": {"from": 1.61, "to": 1.79}}, "net_spin_moment_μB_per_formula_unit": 0.12}, "without_it_on_the_same_k_points": {"sizes_of_spin_moments_μB": {"V": {"from": 1.12, "to": 1.46}, "Cr": {"from": 1.62, "to": 1.79}}, "net_spin_moment_μB_per_formula_unit": 0.15}, "list_of_orders": [{"order": "the ground state's order (spins opposed in all of the Cr2–V3 pairs at 2.50 Å, all of the Cr1–V2 pairs at 2.57 Å, all of the Cr1–V1 pairs at 2.57 Å and all of the Cr2–V2 pairs at 2.58 Å)", "energy_meV_per_magnetic_atom": -38}, {"order": "spins opposed in all of the Cr2–V3 pairs at 2.50 Å, all of the Cr1–V2 pairs at 2.57 Å and all of the Cr2–V2 pairs at 2.58 Å (1.1 to 1.5 μB on only 4/5 of the V)", "energy_meV_per_magnetic_atom": -21}, {"order": "spins opposed in all of the Cr2–V3 pairs at 2.50 Å and all of the Cr1–V1 pairs at 2.57 Å (1.1 to 1.4 μB on only 3/5 of the V and 1.0 to 1.4 μB on Cr)", "energy_meV_per_magnetic_atom": -8.9}, {"order": "spins opposed in none of the Cr2–V3 pairs at 2.50 Å, all of the Cr1–V2 pairs at 2.57 Å, all of the Cr1–V1 pairs at 2.57 Å and all of the Cr2–V2 pairs at 2.58 Å (0.3 to 1.2 μB on V and 0.6 to 1.7 μB on Cr)", "energy_meV_per_magnetic_atom": 0}]}, "ground_state": {"method": "r²SCAN", "program": "dft", "energy_above_hull_meV_per_atom": 67}, "notes_on_the_results": {"notes": ["By their coarse meshes of k-points, the list's energies can be several meV off.", "Spins are opposed in all of the Cr2–V3 pairs at 2.50 Å and in all of the Cr1–V2 pairs at 2.57 Å.", "No state is clearly lower than this one, of those found from 79 collinear starts. The list's distances and energies, per V or Cr atom, are from rougher runs with fewer k-points, on one structure close to the final one. With the two compared states relaxed and with the full k-points, this state lies 20 meV per V or Cr atom below the state that parallel spins led to. Some spins of a parallel start turned over by themselves, so there is no relaxed parallel state to compare with. The list leaves out further states, from −8.2 up."]}}